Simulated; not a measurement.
{"formula": "SrCu3", "space_group": "P6_3/mmc", "property": "plasma frequency and Fermi velocity", "method": {"name": "r²SCAN", "program": "The DFT code and BoltzTraP2 26.3.1", "known_error": "In our tests on 28 metals, its plasma frequencies missed the measured ones by 13% in the median and were mostly too high, most of all in the magnets Fe and FeSn, at 1.7 and 2.6 times the measured."}, "notes": ["BoltzTraP2 interpolated the bands from 672 irreducible k-points. The sums over the Fermi surface are at 300 K, without spin–orbit coupling. The plasma frequency is Drude's, unscreened. All electrons are taken to have one mean free path λ, which isn't calculated. Correlations that make electrons heavier are left out."], "structure": {"cell": {"a": 4.174, "c": 10.461}, "sites": [["Sr", "2c", "1/3", "2/3", 0.25], ["Cu", "2a", 0, 0, 0], ["Cu", "4f", "1/3", "2/3", 0.535]], "relaxed_in": "r²SCAN", "starting_structure": "a calculated one from the Alexandria database"}, "values": {"plasma_frequency_eV": 5.13, "rms_fermi_velocity_1e5_m_per_s": 7.16, "resistivity_times_mean_free_path_1e-16_ohm_m2": 14.4, "lowest_plasma_frequency_eV": 2.76, "highest_plasma_frequency_eV": 5.97, "resistivity_times_mean_free_path_along_best_axis_1e-16_ohm_m2": 11.1, "resistivity_times_mean_free_path_along_worst_axis_1e-16_ohm_m2": 34.7}, "ground_state": {"method": "r²SCAN", "program": "dft", "energy_above_hull_meV_per_atom": 0, "magnetic_order": "none"}, "notes_on_the_results": {"notes": ["The plasma frequency is 5.97 eV in the ab plane and 2.76 along c, with a root mean square of 5.13. On their own k-mesh, these sums have 0.39 states per eV and atom at the Fermi level.", "The resistivity times λ is 11.1 × 10⁻¹⁶ Ω m² in the ab plane and 34.7 along c, with a harmonic mean of 14.4."]}, "run_times": {"this_property": ["r²SCAN single point with band energies, 2 runs (8 atoms, 400 k-points): 14 s (bands at 48 k-points) and 20 s (bands at 120 k-points) on 4 vCPUs (AMD EPYC).", "r²SCAN single point with band energies, 5 runs (8 atoms, 400 k-points): from 12 s (bands at 672 k-points) to 16 s (bands at 320 k-points) on 16 vCPUs, summing to 69 s.", "BoltzTraP2, band interpolation and Boltzmann transport, 4 runs (8 atoms, 5 bands): from 7 s (48 irreducible k-points) to 11 s (672 irreducible k-points) on 4 vCPUs (AMD EPYC), summing to 36 s.", "Together these used 23 vCPU-minutes."]}}